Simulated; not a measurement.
{"formula": "C2H5ClZn", "space_group": "Pbca", "property": "electric field gradients and quadrupole couplings", "method": {"name": "r²SCAN+rVV10", "program": "dft", "known_error": "In our tests on 74 crystals, 83 quadrupole couplings of various elements lay typically 10% from the measured ones, and within 25% four times in five, though small ones can be far off."}, "notes": ["The gradients are for atoms at rest. Vzz is the tensor's principal value of largest size. A coupling is the size of eQVzz/h, for the isotope's tabulated quadrupole moment Q (Stone, IAEA, INDC(NDS)-0833, 2021). A site's number counts its element's sites in the structure's order.", "Our tests had no ²H. Where water or a CH₃, NH₃ or NH₄ group turns, a measured coupling is an average, and can be far smaller.", "The remaining notes are on the crystal's structure and ground state.", "The gap in r²SCAN+rVV10 is typically 20 to 30% too narrow, by our tests."], "structure": {"cell": {"a": 5.883, "b": 21.255, "c": 6.166}, "sites": [["Zn", "8c", 0.183, 0.1899, 0.0163], ["C", "8c", 0.1102, 0.1036, 0.9398], ["C", "8c", 0.248, 0.5556, 0.0642], ["H", "8c", 0.071, 0.5977, 0.5261], ["H", "8c", 0.0685, 0.5583, 0.0201], ["H", "8c", 0.1311, 0.0977, 0.7649], ["H", "8c", 0.1962, 0.0074, 0.0316], ["H", "8c", 0.2407, 0.0625, 0.2394], ["Cl", "8c", 0.1019, 0.2071, 0.4211]], "relaxed_in": "r²SCAN+rVV10", "starting_structure": "a measured one from the Crystallography Open Database"}, "values": {"sites": {"Zn": {"Vzz_1e21_V_per_m2": -13.8, "asymmetry": 0.2, "isotope": "67Zn", "quadrupole_coupling_size_MHz": 40.7, "highest_NQR_line_MHz": 12.1}, "C1": {"Vzz_1e21_V_per_m2": 0.6, "asymmetry": 0.36}, "C2": {"Vzz_1e21_V_per_m2": 0.65, "asymmetry": 0.08}, "H1": {"Vzz_1e21_V_per_m2": 2.86, "asymmetry": 0.05, "isotope": "2H", "quadrupole_coupling_size_MHz": 0.197, "highest_NQR_line_MHz": 0.151}, "H2": {"Vzz_1e21_V_per_m2": 2.83, "asymmetry": 0.03, "isotope": "2H", "quadrupole_coupling_size_MHz": 0.196, "highest_NQR_line_MHz": 0.148}, "H3": {"Vzz_1e21_V_per_m2": 2.87, "asymmetry": 0.05, "isotope": "2H", "quadrupole_coupling_size_MHz": 0.198, "highest_NQR_line_MHz": 0.151}, "H4": {"Vzz_1e21_V_per_m2": 2.78, "asymmetry": 0.02, "isotope": "2H", "quadrupole_coupling_size_MHz": 0.192, "highest_NQR_line_MHz": 0.145}, "H5": {"Vzz_1e21_V_per_m2": 2.84, "asymmetry": 0.03, "isotope": "2H", "quadrupole_coupling_size_MHz": 0.196, "highest_NQR_line_MHz": 0.149}, "Cl": {"Vzz_1e21_V_per_m2": -7.1, "asymmetry": 0.67, "Vzz_axis": "at 76° to its shortest bond (to Zn)", "isotope": "35Cl", "quadrupole_coupling_size_MHz": 14.0, "highest_NQR_line_MHz": 7.53}}}, "ground_state": {"method": "r²SCAN+rVV10", "program": "dft", "energy_above_hull_meV_per_atom": 103, "magnetic_order": "none"}, "notes_on_the_results": {"notes": ["By Löwdin's projections, Cl's p orbital along the axis of Vzz holds 1.95 electrons, and the two across it 1.87 each on average. These counts move charge from anions to cations, so they compare only between sites with like neighbours, and to about 0.03 electron. In our tests an imbalance of under 0.2 electron followed the gradient poorly.", "The remaining notes are on the crystal's structure and ground state.", "Its volume ends 7% smaller than in the measured structure from which it began. The calculation leaves out thermal and zero-point expansion."]}, "run_times": {"this_property": ["r²SCAN+rVV10 single point with electric field gradients (72 atoms, 50 k-points): 22 s on 16 vCPUs (AMD EPYC).", "r²SCAN+rVV10 single point (72 atoms, 50 k-points): 38 s on 16 vCPUs (AMD EPYC).", "Together these used 16 vCPU-minutes."]}}